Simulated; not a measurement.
{"formula": "ZrTi3Sb4", "space_group": "R3", "property": "surface energy and work function", "of": {"face": "(0 1 -1 2)", "terminations": ["Sb, with TiSb at 0.72 Å beneath it as cut", "Sb, with TiSb at 0.66 Å beneath it as cut"]}, "method": {"name": "r²SCAN on a slab", "program": "dft", "known_error": "In our r²SCAN tests, work functions were 0.2 eV too low on average and up to 0.7 (37 faces of 16 crystals), and five elements' mean surface energies within 21% of measurement; compounds' are untested."}, "notes": ["The surface stress is rough: in our test on one face of a metal, it went from 0.8 to 1.9 N/m with the mesh and the thickness.", "The cut breaks 16.5 Ti–Sb (2.81 to 3.05 Å), 7.1 Zr–Sb (2.89 to 3.04 Å), 4.7 Ti–Ti (3.37 Å) and 4.7 Zr–Ti (3.35 to 3.36 Å) bonds per nm², for the two new faces together.", "The slab's two sides differ, so its energy and stress are their means, and any pair of numbers is in the order of the terminations.", "The slab is bare and stoichiometric. A learned potential (PET-OMat) chose its cut and starting positions, from which r²SCAN relaxed it, with its middle held. A reconstruction may have been missed, and no other thickness was tried.", "The values leave out spin–orbit coupling."], "caution": "Some of these results are doubtful; see the notes after them.", "values": {"mean_surface_energy_J_per_m2": 1.05, "work_function_eV": [4.4, 4.44], "mean_tensile_surface_stress_averaged_over_directions_N_per_m": 2.4, "outer_atoms_move_out_from_slab_middle_A": [{"Sb": -0.01}, {"Sb": -0.03}]}, "structure": {"cell": {"a": 7.731, "c": 9.506}, "sites": [["Zr", "3a", 0, 0, 0], ["Ti", "9b", 0.0214, 0.7604, 0.4774], ["Sb", "3a", 0, 0, 0.6955], ["Sb", "9b", 0.1041, 0.3978, 0.9127]], "relaxed_in": "r²SCAN", "starting_structure": "a calculated one from the Open Quantum Materials Database", "slab": {"atoms": 24, "thickness_A": 11.6, "surface_cell": {"a": 5.47, "b": 7.73, "gamma": 90.0}}}, "ground_state": {"method": "r²SCAN", "program": "dft", "energy_above_hull_meV_per_atom": 50, "magnetic_order": "none"}, "notes_on_the_results": {"notes": ["Relaxing moves Sb atoms by up to 1.1 Å, so the values are of a face that has rearranged, and may no longer end as it was cut.", "Another cut of this face gives 1.1 J/m², as the mean of its two sides."]}, "run_times": {"this_property": ["The learned potential PET-OMat, first guess at the structure, which DFT may not use (8 atoms): 10 s on 4 vCPUs (AMD EPYC).", "The learned potential PET-OMat, screening and relaxations of candidate slabs, 3 runs (at most 112 atoms): from 47 s (1 face) to 2.6 min (12 faces) on 16 vCPUs, summing to 4.7 min.", "r²SCAN relaxation in a fixed cell, 5 runs (cell with vacuum): from 43 s (24 atoms, 49 k-points, 6 steps) to 3.1 min (24 atoms, 35 k-points, 11 steps) on 16 vCPUs, summing to 11 min.", "r²SCAN single point, 10 runs: from 26 s (8 atoms, 1,200 k-points) to 3.5 min (48 atoms, 40 k-points, cell with vacuum) on 16 vCPUs, summing to 17 min.", "Together these used 8.8 vCPU-hours.", "These runs were for 5 cuts of its faces together."]}}